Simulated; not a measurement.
{"formula": "Rb3EuSb2O6", "space_group": "P-3m1", "property": "magnetic ground state among collinear orders", "method": {"name": "r²SCAN", "program": "dft", "known_error": "On compounds whose moments are Eu's in our tests, it told rightly whether a magnet has a net moment or is an antiferromagnet in 40 of 65, gave a net moment to 25 of the 51 antiferromagnets, and gave moments to all 6 that have no magnetic order. Its competing phases and elements may have used any of our builds. Put on one zero, their energies agreed within 0.13 meV per atom in nine of ten, but about one magnetic run in fifty ended in another state."}, "notes": ["The moments are spins alone, and a site's is that within a sphere whose radius is about 0.4 of its atom's shortest bond.", "The values with spin–orbit coupling rest on a further run, with no atom moved and the spins started along c. All the others leave it out.", "r²SCAN puts Eu's filled 4f levels too high, which narrows the gap of a compound of divalent Eu or closes it, and its volume can be 5% too small. It also binds trivalent Eu too weakly, by about 0.6 eV for each Eu atom beyond its usual error, in our test against measurement.", "Beside the open 4f shell of trivalent Ce, Eu or Yb, the gap in r²SCAN usually opens at the 4f levels, and was 4 to 8 times too narrow in our tests on five oxides."], "caution": "Some of these results are doubtful; see the notes after them.", "values": {"magnetic_order": "ferromagnetic", "kind_of_order_is_decided_in_this_method": false, "net_moment_μB_per_formula_unit": 6.0, "magnetisation_T": 0.28, "site_moments_μB": {"Eu": 5.99}, "with_spin_orbit": {"sizes_of_spin_moments_μB": {"Eu": 5.96}, "net_spin_moment_μB_per_formula_unit": 5.98}, "without_it_on_the_same_k_points": {"sizes_of_spin_moments_μB": {"Eu": 5.99}, "net_spin_moment_μB_per_formula_unit": 6.0}}, "structure": {"cell": {"a": 6.205, "c": 7.461}, "sites": [["Rb", "1a", 0, 0, 0], ["Rb", "2d", "1/3", "2/3", 0.3445], ["Eu", "1b", 0, 0, 0.5], ["Sb", "2d", "1/3", "2/3", 0.807], ["O", "6i", 0.1748, 0.8252, 0.6841]], "relaxed_in": "r²SCAN", "starting_structure": "a guess, made by putting other elements into another crystal's structure, and relaxing or resizing it with learned potentials"}, "ground_state": {"method": "r²SCAN", "program": "dft", "energy_above_hull_meV_per_atom": 0}, "notes_on_the_results": {"notes": ["The lowest orders that were compared lie within 1 meV per magnetic atom of each other, so in this method the crystal would order only below about 10 K, if at all, unless other pairs of spins couple more strongly.", "Its Eu has a moment of about 6 μB, which marks it as trivalent, or nearly so. The real trivalent ion has no moment in its ground state, since its orbital moment, which is left out here, cancels its spin. r²SCAN also puts its one empty majority-spin 4f level at or just above the Fermi level, which closes any real gap or makes it far too narrow.", "The magnetic order is undecided, since the lowest states are too close to rank with confidence. One of them has opposed spins and no net moment, and the values are for another.", "This is the lowest state found from four collinear starts. With the full k-points, and relaxed only where that promised a gain, the best other state, in which the share of Eu–Eu pairs that are opposed is none at 6.20 Å and all at 7.46 Å, lies within 0.1 meV per Eu of it."]}}